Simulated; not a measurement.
{"material": "amorphous Ge₁₀Se₆₂Te₂₈", "family": "selector and phase-change alloys", "design": {"base": "Se", "second": "Ge", "second_percent": 10, "third": "Te", "third_percent": 28, "fourth": null, "fourth_percent": 0}, "nominal_atomic_percent": {"Ge": 10.0, "Se": 62.0, "Te": 28.0}, "method": "One cell of this glass, which learned potentials quenched from the melt and DFT then relaxed. One cell's values scatter about the glass's. The melts were cooled under a load, which was chosen to bring six trial glasses near their measured densities. So fast a quench leaves more disorder than a real glass has, and the composition may really crystallise or unmix. VASP then calculated the cells in r²SCAN+rVV10 at one k-point, without spin. A cell counts as relaxed if no force is over 0.15 eV/Å. A learned potential proposes how the ions follow a strain or a field, and directions in which it slides are pinned. That can leave one cell's modulus a fifth too high. The moduli are Voigt's averages, an upper bound. Neighbours are counted within 0.4 Å of the sum of their covalent radii but not across four-membered rings, and their means are over the atoms. The mean bond length averages each kind of bond's median. The formation energy is from the elements' crystals and molecules, whose runs had their own cutoff and k-meshes, with no correction. The electrons' responses are plain r²SCAN's. The spectrum is of independent electrons on a finer mesh, with the empty bands raised by HSE06's shift. Tauc's line is fitted where α is 100,000 to 400,000 per cm. The index is at 1550 nm, from that spectrum alone. The index leaves out the defects' absorption, below the Tauc gap or under 0.25 eV in r²SCAN. A nearly gapless cell's index can be a fifth from the others'.", "check_against_measurements": {"summary": "Against measurements on chalcogenide films and glasses, this method's mean error, and its root-mean-square error in a change, were: density 3% low and 4% (32 cases, and 1 with no value); Young's modulus 14% low and 20% (32 cases); index 7% high and 11% (18 cases); dielectric constant κ 4% high and 24% (8 cases, and 2 with no value); Tauc gap 22% low and 29% (27 cases). Over amorphous materials of all sorts, they were 1% high and 2% for 50 bond lengths, and 1% high and 13% for 53 coordination numbers. Between like materials the Tauc gap did no better than predicting no change. There were too few cases to judge dielectric constant κ. No formation energy or thermal conductivity was compared.", "properties": {"density": {"bar": "met", "least_change_taken_as_resolved": "10%"}, "Young's modulus": {"bar": "missed, with an error in a change of 20%, against a bar of 13% and 44% for predicting no change", "least_change_taken_as_resolved": "22%"}, "refractive index": {"bar": "missed, with an error in a change of 11%, against a bar of 3.5% and 22% for predicting no change", "least_change_taken_as_resolved": "13%"}, "mean bond length": {"bar": "missed, with an error in a change of 2.7% among films, against a bar of 2% and 22% for predicting no change", "least_change_taken_as_resolved": "4%"}, "mean coordination number": {"bar": "missed, with an error in a change of 13% (15% among films), against a bar of 10% and 69% for predicting no change", "least_change_taken_as_resolved": "17%"}}, "failed": {"Tauc gap, between like materials": "an error in a change of 29%, against a bar of 9% and 24% for predicting no change"}}, "atoms_in_the_cell": {"Ge": 10, "Se": 62, "Te": 28}, "density_g_per_cm3": 4.706, "mean_coordination": 2.28, "mean_bond_length_angstrom": 2.501, "formation_energy_ev_per_atom": 0.005, "refractive_index": 3.118, "tauc_gap_ev": 1.15, "hse06_gap_between_levels_at_gamma_ev": 0.26, "failures": ["It gave no response to a field. Its gap in r²SCAN is under 0.25 eV, which is too narrow for a finite field.", "It gave no elastic constants. They came out unstable, which this method's noise can cause."], "structure_from_the_learned_potential": {"cubic_cell_side_angstrom": 14.773, "positions_angstrom": {"Ge": [[8.22, 4.743, 7.156], [1.391, 12.567, 10.725], [14.533, 1.045, 11.09], [7.577, 0.818, 7.313], [1.797, 2.193, 13.114], [5.211, 0.265, 4.659], [11.409, 11.714, 1.712], [10.052, 13.726, 14.627], [12.025, 6.183, 1.367], [13.85, 7.499, 3.43]], "Se": [[9.24, 1.359, 12.073], [2.115, 4.608, 9.818], [4.72, 6.689, 4.38], [14.281, 13.573, 0.713], [10.923, 11.583, 14.154], [10.607, 13.903, 2.154], [11.057, 0.793, 13.452], [1.423, 7.308, 3.736], [10.724, 10.692, 7.19], [10.706, 2.802, 1.884], [13.189, 8.262, 1.264], [10.902, 11.808, 10.545], [6.851, 13.712, 10.355], [11.788, 1.056, 4.652], [12.5, 1.168, 8.138], [0.092, 12.136, 6.265], [14.718, 6.091, 7.266], [13.796, 11.625, 1.897], [5.895, 4.79, 7.767], [2.069, 4.554, 13.33], [3.735, 9.983, 12.121], [9.703, 6.628, 1.533], [5.483, 1.573, 8.144], [2.113, 1.447, 10.87], [9.199, 7.849, 5.671], [5.029, 14.713, 2.31], [4.94, 2.568, 5.051], [1.841, 10.29, 1.269], [4.415, 4.421, 13.252], [10.122, 2.639, 4.233], [14.616, 2.349, 2.565], [13.792, 7.402, 10.911], [8.64, 14.082, 8.868], [4.907, 12.379, 2.298], [4.93, 10.022, 14.13], [8.995, 10.418, 10.146], [13.005, 12.728, 5.011], [4.245, 7.907, 11.138], [10.311, 10.088, 3.02], [11.207, 5.59, 12.605], [11.685, 7.791, 12.009], [3.619, 13.714, 5.759], [9.211, 2.579, 7.318], [12.24, 10.648, 8.992], [7.535, 1.485, 13.713], [8.71, 8.523, 13.72], [9.479, 5.99, 8.765], [12.685, 4.86, 14.268], [14.06, 13.62, 10.359], [1.894, 12.554, 13.064], [14.292, 1.627, 13.395], [8.473, 5.711, 4.965], [12.821, 5.355, 3.44], [5.522, 7.141, 7.524], [3.233, 1.075, 14.631], [12.802, 8.975, 5.0], [0.994, 10.302, 10.032], [2.999, 13.305, 9.108], [13.002, 2.496, 9.983], [3.525, 8.763, 0.768], [7.439, 14.443, 5.242], [0.433, 8.935, 11.923]], "Te": [[6.372, 8.231, 9.683], [8.005, 11.268, 2.929], [3.725, 9.874, 6.818], [5.079, 4.608, 10.674], [11.139, 7.087, 7.135], [1.905, 2.786, 7.665], [6.43, 8.835, 3.461], [1.597, 5.887, 1.531], [5.057, 5.289, 2.349], [2.277, 3.429, 2.486], [6.105, 1.444, 10.646], [1.547, 4.803, 5.726], [0.713, 14.746, 2.834], [2.666, 11.631, 3.34], [7.654, 10.366, 12.27], [7.586, 4.724, 12.061], [6.162, 10.586, 5.591], [8.904, 4.262, 0.86], [1.418, 0.481, 5.803], [13.619, 2.272, 6.049], [7.475, 13.762, 14.336], [6.89, 6.73, 13.821], [4.684, 11.358, 8.915], [4.028, 13.902, 13.203], [10.862, 13.118, 6.429], [1.723, 6.93, 8.918], [6.769, 3.238, 3.26], [14.653, 9.49, 6.64]]}}, "structure_relaxed_by_dft": {"cubic_cell_side_angstrom": 14.804, "positions_angstrom": {"Ge": [[8.23, 4.818, 7.264], [1.266, 12.545, 10.717], [14.512, 1.013, 11.017], [7.661, 0.932, 7.361], [1.747, 2.156, 13.06], [5.293, 0.36, 4.673], [11.438, 11.736, 1.727], [10.055, 13.637, 14.559], [12.06, 6.242, 1.393], [13.969, 7.637, 3.385]], "Se": [[9.006, 1.283, 12.161], [2.217, 4.728, 9.797], [4.743, 6.712, 4.333], [14.387, 13.542, 0.772], [11.069, 11.516, 14.183], [10.567, 13.912, 2.072], [10.945, 0.73, 13.396], [1.515, 7.438, 3.562], [10.673, 10.683, 7.256], [10.831, 2.89, 1.964], [13.144, 8.366, 1.249], [10.909, 11.723, 10.671], [6.719, 13.745, 10.178], [11.798, 1.034, 4.685], [12.508, 1.204, 8.049], [0.08, 12.199, 6.386], [0.07, 6.23, 7.312], [13.809, 11.645, 2.012], [5.871, 4.837, 7.774], [2.051, 4.525, 13.312], [3.697, 9.955, 12.102], [9.733, 6.63, 1.59], [5.528, 1.693, 8.11], [2.079, 1.393, 10.815], [9.559, 7.823, 5.697], [5.191, 0.004, 2.308], [4.964, 2.656, 5.018], [1.911, 10.597, 1.24], [4.396, 4.347, 13.298], [10.214, 2.719, 4.313], [14.584, 2.39, 2.636], [13.739, 7.41, 10.989], [8.675, 14.244, 8.974], [4.996, 12.48, 2.365], [4.908, 10.031, 14.129], [8.92, 10.473, 10.249], [13.034, 12.758, 5.095], [4.282, 7.852, 11.174], [10.288, 10.057, 2.971], [11.208, 5.548, 12.703], [11.61, 7.753, 12.036], [3.747, 13.825, 5.823], [9.307, 2.689, 7.376], [12.188, 10.54, 9.079], [7.419, 1.297, 13.91], [8.732, 8.482, 13.848], [9.43, 6.111, 8.89], [12.749, 4.899, 14.348], [13.978, 13.615, 10.313], [1.825, 12.519, 13.049], [14.256, 1.59, 13.327], [8.514, 5.799, 5.066], [12.947, 5.48, 3.458], [5.656, 7.202, 7.467], [3.174, 1.007, 14.591], [12.944, 9.071, 4.989], [0.906, 10.257, 10.108], [2.9, 13.187, 9.089], [13.004, 2.492, 9.914], [3.489, 8.929, 0.851], [7.525, 14.581, 5.27], [0.341, 8.927, 12.019]], "Te": [[6.381, 8.255, 9.668], [8.014, 11.252, 3.093], [3.617, 9.976, 6.487], [5.081, 4.655, 10.741], [11.276, 6.845, 7.273], [1.987, 2.825, 7.563], [6.451, 8.666, 3.41], [1.632, 5.92, 1.428], [5.091, 5.239, 2.32], [2.175, 3.465, 2.555], [5.985, 1.391, 10.63], [1.583, 4.882, 5.693], [0.778, 0.019, 2.789], [2.71, 11.858, 3.367], [7.687, 10.351, 12.429], [7.613, 4.678, 12.091], [6.309, 10.389, 5.534], [8.982, 4.258, 0.897], [1.464, 0.507, 5.824], [13.703, 2.277, 5.955], [7.471, 13.549, 14.227], [6.944, 6.652, 13.909], [4.464, 11.097, 8.836], [3.953, 13.889, 13.16], [10.939, 13.102, 6.558], [1.903, 7.065, 8.91], [6.877, 3.314, 3.288], [14.595, 9.586, 6.82]]}}, "run_times": ["melt and quench on a learned NEP in LAMMPS, and an anneal on PET-MAD-S 1.6, 6 runs (100 atoms): 1,159 to 1,226 s each on 4 vCPUs (AMD EPYC).", "r²SCAN+rVV10 relaxation in VASP, 6 runs (100 atoms): 661 to 3,558 s each on 16 vCPUs (AMD EPYC, Intel Xeon).", "r²SCAN response to a field in VASP, with no result, 3 runs: 93 to 183 s each on 16 vCPUs (AMD EPYC, Intel Xeon).", "r²SCAN+rVV10 elastic constants in VASP, with no result, 2 runs: 361 to 1,654 s each on 16 vCPUs (AMD EPYC).", "HSE06 levels in VASP, 4 runs (100 atoms): 167 to 298 s each on 16 vCPUs (AMD EPYC, Intel Xeon).", "r²SCAN optical spectrum in VASP, 4 runs (100 atoms): 429 to 989 s each on 16 vCPUs (AMD EPYC, Intel Xeon).", "r²SCAN response to a field in VASP (100 atoms): 2,417 s on 16 vCPUs (AMD EPYC).", "r²SCAN+rVV10 force constants in VASP (100 atoms): 762 s on 16 vCPUs (AMD EPYC).", "r²SCAN+rVV10 elastic constants in VASP, 4 runs (100 atoms): 1,343 to 1,571 s each on 16 vCPUs (AMD EPYC, Intel Xeon)."]}